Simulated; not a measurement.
{"formula": "Mn6RuRh", "space_group": "P4/mmm", "property": "Mössbauer parameters", "of": {"nucleus": "99Ru"}, "method": {"name": "r²SCAN", "program": "dft", "known_error": "In our tests its isomer shifts missed 11 measured ones by 0.06 mm/s on average, of a range of 1.9."}, "notes": ["The parameters are for atoms at rest. Velocities are for the γ ray of 89.4 keV. The coupling is eQVzz, for the excited level's tabulated quadrupole moment Q of +231 mb (Stone, IAEA, INDC(NDS)-0833, 2021).", "The hyperfine field rests on the calculated magnetic order, leaves out its orbital and dipolar parts, which can be as large, and isn't given as a value. In our tests on two oxides, with parallel spins, it was 0.9 and 2.9 times the measured one.", "The isomer shift is against Ru metal, from the density at the nucleus by a straight line that is fitted to the measured shifts of 11 sites. Four of those are complex ions, which we calculated in salts of our own choice. We haven't compared this nucleus's calculated couplings with measured ones.", "The gradients are those of the magnetic state, whose order, uneven filling of the orbitals or slight distortion can give a site a gradient or an asymmetry that the structure's symmetry forbids.", "The remaining notes are on the crystal's structure and ground state.", "r²SCAN can give a metal moments that are too large, or that the real one lacks, and can choose the wrong order.", "r²SCAN's large moments on Mn made several metals' volumes over 5% too large in our tests."], "values": {"sites": {"Ru": {"isomer_shift_mm_per_s": -0.17, "quadrupole_coupling_mm_per_s": 0.28, "Vzz_1e21_V_per_m2": 3.62, "asymmetry": 0, "Vzz_axis": "along c", "contact_hyperfine_field_T": null}}}, "structure": {"cell": {"a": 5.616, "c": 3.549}, "sites": [["Mn", "2e", 0, 0.5, 0.5], ["Mn", "4j", 0.2499, 0.2499, 0], ["Ru", "1b", 0, 0, 0.5], ["Rh", "1d", 0.5, 0.5, 0.5]], "relaxed_in": "r²SCAN", "starting_structure": "a calculated one from the Alexandria database"}, "ground_state": {"method": "r²SCAN", "program": "dft", "energy_above_hull_meV_per_atom": 6, "magnetic_order": "ferrimagnetic"}, "notes_on_the_results": {"notes": ["At Ru the calculation gives a contact hyperfine field of −32.5 T, counted as positive along the crystal's net spin moment.", "By Löwdin's projections, Ru's d orbitals hold 7.68 electrons, and dxy + dx²−y² − (dxz + dyz)/2 − dz² is +0.09, with z along the axis of Vzz. These counts move charge from anions to cations, so they compare only between sites with like neighbours, and to about 0.03 electron. A positive imbalance makes Vzz more positive, but uneven p orbitals, which aren't counted, often outweigh it."]}, "run_times": {"this_property": ["r²SCAN single point with electric field gradients, 2 runs (8 atoms, spin-polarised): 35 s (1,664 k-points) and 60 s (3,630 k-points) on 16 vCPUs (AMD EPYC).", "r²SCAN single point (8 atoms, 784 k-points, spin-polarised): 96 s on 4 vCPUs (AMD EPYC).", "Together these used 32 vCPU-minutes."]}}